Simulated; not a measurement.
{"material": "P4/nmm ZrS(001) on Fm-3m Co₂FeAl(100)", "family": "joints between two conductors", "design": {"substrate": "Co2FeAl", "film": "ZrS", "fit": 1}, "method": "One abrupt interface between two stoichiometric slabs in vacuum, at 0 K, with the film strained to the substrate. Indices are on the axes of each space group's standard setting. Each crystal was relaxed beforehand in r²SCAN+rVV10 in VASP. The learned potential PET-MAD ranked its faces and endings, and with D3 chose the arrangement, and but for magnetic metals and some other magnets set the film's thinning and inner displacements and each slab's far face, which DFT holds as they are. r²SCAN+rVV10 in our DFT code (PAW, 480 eV, dipole correction) relaxed up to 6 Å on each side of the interface, and the same atoms of each slab alone, for up to three pairs of endings. The values are those of the pair with the highest work of separation less the cost of its two cuts, which is the potential's less what the bare slabs gain in DFT.", "check_against_measurements": {"summary": "The works were compared with published values for 30 pairs. The 6 pairs of solid elements, whose values rest on estimated surface energies, were 0.27 J/m² off (root mean square), but the 24 of a metal on a carbide, nitride or boride, mostly measured as liquid drops and then raised by 28% (the median by which the solid metals' calculated surface energies exceed their liquids' measured surface tensions), were 1.3 J/m² too high on average, and their differences hardly beat predicting none (1.15 against 1.26 J/m²). The work functions of 41 faces, nearly all of elements, were 0.31 eV off, and 0.11 eV too low on average. Works between other compounds, and the distance, are unchecked. About a fifth of the library was added after this comparison: most of its magnets, ordered alloys and semimetals, every crystal of over 24 atoms, and those with Pr, Nd or a noble gas.", "properties": {"work of separation": {"bar": "missed, with an error in a change of 1.18 J/m², against a bar of 0.45 and 1.44 for predicting no change", "least_change_taken_as_resolved": "1.45 J/m²"}, "contact potential": {"bar": "missed, with an error in a change of 0.41 eV, against a bar of 0.30 and 0.82 for predicting no change", "least_change_taken_as_resolved": "0.45 eV"}}}, "warnings": ["Nothing tests how far the two crystals would react in time, or whether this interface could be grown. Other faces, endings or oxygen contents can give very different values."], "substrate": {"formula": "Co2FeAl", "space_group": "Fm-3m", "lattice_lengths_A": [5.644, 5.644, 5.644], "face": "(100)", "cells_in_the_ending": 1, "outer_planes_before_relaxing": "Co₂, FeAl at 1.4 Å, Co₂ at 2.8 Å", "on_the_relaxed_bare_face": "each element's outermost atom lies at a depth of 0.0 Å for Co, 1.5 Å for Al and 1.5 Å for Fe", "bare_work_function_eV": 4.2}, "film": {"formula": "ZrS", "space_group": "P4/nmm", "lattice_lengths_A": [3.592, 3.592, 5.526], "face": "(001)", "cells_in_the_ending": 1, "outer_planes_before_relaxing": "S, Zr at 0.6 Å, Zr at 2.7 Å", "on_the_relaxed_bare_face": "each element's outermost atom lies at a depth of 0.0 Å for S and 0.7 Å for Zr", "note": "The lattice lengths are the unstrained crystal's, and the bare levels the strained film's.", "bare_work_function_eV": 3.32}, "fit": "5 cells of ZrS(001) on 4 of Co₂FeAl(100), with [2-10] along [011], in 63.7 Å² and 140 atoms; the film is strained by −0.6% and −0.6% in the plane and +1.0% along its normal", "values": {"work_of_separation_J_per_m2": 2.28, "shortest_distance_across_A": 2.09, "contact_potential_eV": -0.89}, "standard_errors": {}, "definitions": {"work_of_separation_J_per_m2": "The energy to part the interface into two relaxed slabs, with the film still strained.", "shortest_distance_across_A": "The shortest distance between an atom of the substrate and one of the film.", "contact_potential_eV": "The film's work function less the substrate's, on the bare faces that join."}, "search": ["the learned potential PET-MAD, with D3's dispersion, relaxed 32 placings of 2 pairs of endings, and has a work of separation of 1.96 J/m² for this one", "Co₂FeAl ends, before relaxing and in one cell of its face, in Co₂, FeAl at 1.4 Å, Co₂ at 2.8 Å", "ZrS ends, before relaxing and in one cell of its face, in S, Zr at 0.6 Å, Zr at 2.7 Å", "the potential has no spin, and was given Ni in place of Co and Cr in place of Fe", "in the search, ferromagnetic Co₂FeAl kept its bulk's structure throughout"], "other_endings": ["in the same DFT with Co₂FeAl ending in FeAl, Co₂ at 1.4 Å, FeAl at 2.8 Å, which ranks 1.17 J/m² behind: contact potential −0.72 eV and work of separation 1.10 J/m², with a bare work function of 4.04 eV for Co₂FeAl and S–Fe nearest across (its joined cell's furthest atom, of Fe, moved 0.17 Å)"], "bonding": "shortest distance across 2.09 Å (S–Co, the film's atom first); contacts within 1.17 times their covalent radii and 0.7 Å of both atoms' shortest: S–Co 18.8 per nm² at 2.09–2.51 Å, Zr–Co 6.3 per nm² at 2.59–2.60 Å, Zr–Fe 1.6 per nm² at 3.43 Å", "structure": {"cell_A": [[7.981, 0.0, 0.0], [0.0, 7.981, 0.0], [0.0, 0.0, 43.2]], "symbols": "Fe Al Co Co Fe Al Co Co Fe Al Co Co Fe Al Co Co Fe Al Co Co Fe Al Co Co Fe Al Co Co Fe Al Co Co Fe Al Co Co Fe Al Co Co Fe Al Co Co Fe Al Co Co Fe Al Co Co Fe Al Co Co Fe Al Co Co Fe Al Co Co Fe Al Co Co Fe Al Co Co Fe Al Co Co Fe Al Co Co S Zr Zr S S Zr Zr S S Zr Zr S S Zr Zr S S Zr Zr S S Zr Zr S S Zr Zr S S Zr Zr S S Zr Zr S S Zr Zr S S Zr Zr S S Zr Zr S S Zr Zr S S Zr Zr S S Zr Zr S", "substrate_atoms": 80, "positions_from_the_learned_potential_A": [[2.0, 2.0, 6.95], [0.0, 0.0, 6.95], [0.0, 2.0, 8.36], [2.0, 0.0, 8.36], [0.0, 0.0, 9.77], [2.0, 2.0, 9.77], [2.0, 0.0, 11.19], [0.0, 2.0, 11.19], [2.0, 2.0, 12.6], [0.0, 0.0, 12.6], [0.0, 2.0, 14.01], [2.0, 0.0, 14.01], [0.0, 0.0, 15.42], [2.0, 2.0, 15.42], [2.0, 0.0, 16.83], [0.0, 2.0, 16.83], [2.0, 2.0, 18.24], [0.0, 0.0, 18.24], [0.0, 2.0, 19.65], [2.0, 0.0, 19.65], [2.0, 5.99, 6.95], [0.0, 3.99, 6.95], [0.0, 5.99, 8.36], [2.0, 3.99, 8.36], [0.0, 3.99, 9.77], [2.0, 5.99, 9.77], [2.0, 3.99, 11.19], [0.0, 5.99, 11.19], [2.0, 5.99, 12.6], [0.0, 3.99, 12.6], [0.0, 5.99, 14.01], [2.0, 3.99, 14.01], [0.0, 3.99, 15.42], [2.0, 5.99, 15.42], [2.0, 3.99, 16.83], [0.0, 5.99, 16.83], [2.0, 5.99, 18.24], [0.0, 3.99, 18.24], [0.0, 5.99, 19.65], [2.0, 3.99, 19.65], [5.99, 2.0, 6.95], [3.99, 0.0, 6.95], [3.99, 2.0, 8.36], [5.99, 0.0, 8.36], [3.99, 0.0, 9.77], [5.99, 2.0, 9.77], [5.99, 0.0, 11.19], [3.99, 2.0, 11.19], [5.99, 2.0, 12.6], [3.99, 0.0, 12.6], [3.99, 2.0, 14.01], [5.99, 0.0, 14.01], [3.99, 0.0, 15.42], [5.99, 2.0, 15.42], [5.99, 0.0, 16.83], [3.99, 2.0, 16.83], [5.99, 2.0, 18.24], [3.99, 0.0, 18.24], [3.99, 2.0, 19.65], [5.99, 0.0, 19.65], [5.99, 5.99, 6.95], [3.99, 3.99, 6.95], [3.99, 5.99, 8.36], [5.99, 3.99, 8.36], [3.99, 3.99, 9.77], [5.99, 5.99, 9.77], [5.99, 3.99, 11.19], [3.99, 5.99, 11.19], [5.99, 5.99, 12.6], [3.99, 3.99, 12.6], [3.99, 5.99, 14.01], [5.99, 3.99, 14.01], [3.99, 3.99, 15.42], [5.99, 5.99, 15.42], [5.99, 3.99, 16.83], [3.99, 5.99, 16.83], [5.99, 5.99, 18.24], [3.99, 3.99, 18.24], [3.99, 5.99, 19.65], [5.99, 3.99, 19.65], [5.42, 3.84, 36.25], [7.82, 3.05, 35.51], [5.43, 3.84, 33.57], [7.82, 3.04, 32.84], [5.43, 3.85, 30.51], [7.82, 3.05, 29.86], [5.43, 3.85, 27.81], [7.82, 3.05, 27.15], [5.42, 3.86, 24.88], [7.8, 3.04, 24.22], [5.34, 3.9, 22.18], [7.72, 3.07, 21.58], [7.02, 0.65, 36.25], [1.43, 7.83, 35.51], [7.02, 0.65, 33.57], [1.43, 7.83, 32.84], [7.02, 0.66, 30.51], [1.44, 7.84, 29.86], [7.02, 0.66, 27.81], [1.44, 7.84, 27.15], [7.01, 0.65, 24.89], [1.44, 7.83, 24.31], [7.07, 0.66, 22.19], [1.43, 7.79, 21.72], [2.23, 2.25, 36.25], [4.63, 1.45, 35.51], [2.23, 2.25, 33.57], [4.63, 1.45, 32.84], [2.23, 2.25, 30.51], [4.63, 1.46, 29.86], [2.24, 2.26, 27.81], [4.63, 1.46, 27.15], [2.23, 2.27, 24.77], [4.64, 1.46, 24.25], [2.19, 2.25, 21.98], [4.68, 1.49, 21.63], [3.83, 7.03, 36.25], [6.22, 6.24, 35.51], [3.83, 7.03, 33.57], [6.22, 6.24, 32.84], [3.83, 7.04, 30.51], [6.23, 6.25, 29.86], [3.83, 7.04, 27.81], [6.22, 6.25, 27.15], [3.85, 7.03, 24.86], [6.23, 6.25, 24.17], [3.87, 7.12, 22.14], [6.29, 6.27, 21.44], [0.63, 5.44, 36.25], [3.03, 4.64, 35.51], [0.64, 5.44, 33.57], [3.03, 4.64, 32.84], [0.64, 5.45, 30.51], [3.03, 4.65, 29.86], [0.64, 5.45, 27.81], [3.03, 4.65, 27.15], [0.62, 5.44, 24.88], [3.03, 4.67, 24.18], [0.66, 5.39, 22.19], [3.02, 4.73, 21.48]], "relaxed_positions_A": [[2.0, 2.0, 6.95], [0.0, 0.0, 6.95], [0.0, 2.0, 8.36], [2.0, 0.0, 8.36], [0.0, 0.0, 9.77], [2.0, 2.0, 9.77], [2.0, 0.0, 11.19], [0.0, 2.0, 11.19], [2.0, 2.0, 12.6], [0.0, 0.0, 12.6], [0.0, 2.0, 14.01], [2.0, 0.0, 14.01], [-0.0, 0.01, 15.42], [2.0, 2.0, 15.42], [1.98, -0.0, 16.84], [-0.0, 2.01, 16.84], [1.99, 2.0, 18.25], [-0.05, 0.04, 18.24], [0.02, 2.0, 19.61], [2.0, 0.02, 19.6], [2.0, 5.99, 6.95], [0.0, 3.99, 6.95], [0.0, 5.99, 8.36], [2.0, 3.99, 8.36], [0.0, 3.99, 9.77], [2.0, 5.99, 9.77], [2.0, 3.99, 11.19], [0.0, 5.99, 11.19], [2.0, 5.99, 12.6], [0.0, 3.99, 12.6], [0.0, 5.99, 14.01], [2.0, 3.99, 14.01], [0.01, 3.99, 15.42], [2.0, 5.99, 15.42], [2.01, 3.99, 16.84], [0.0, 6.01, 16.84], [1.99, 5.99, 18.26], [0.04, 4.04, 18.24], [-0.03, 6.14, 19.71], [2.0, 3.97, 19.6], [5.99, 2.0, 6.95], [3.99, 0.0, 6.95], [3.99, 2.0, 8.36], [5.99, 0.0, 8.36], [3.99, 0.0, 9.77], [5.99, 2.0, 9.77], [5.99, 0.0, 11.19], [3.99, 2.0, 11.19], [5.99, 2.0, 12.6], [3.99, 0.0, 12.6], [3.99, 2.0, 14.01], [5.99, 0.0, 14.01], [3.98, -0.0, 15.42], [5.99, 2.0, 15.42], [5.96, 0.0, 16.85], [3.99, 1.98, 16.84], [5.99, 2.0, 18.26], [3.95, -0.05, 18.24], [3.97, 2.0, 19.6], [5.83, -0.03, 19.72], [5.99, 5.99, 6.95], [3.99, 3.99, 6.95], [3.99, 5.99, 8.36], [5.99, 3.99, 8.36], [3.99, 3.99, 9.77], [5.99, 5.99, 9.77], [5.99, 3.99, 11.19], [3.99, 5.99, 11.19], [5.99, 5.99, 12.6], [3.99, 3.99, 12.6], [3.99, 5.99, 14.01], [5.99, 3.99, 14.01], [3.99, 3.98, 15.42], [5.99, 5.99, 15.41], [6.01, 3.99, 16.84], [3.99, 5.96, 16.84], [5.99, 5.99, 18.21], [4.04, 3.95, 18.24], [4.02, 5.82, 19.72], [6.15, 4.03, 19.71], [5.19, 3.59, 35.99], [7.59, 2.79, 35.26], [5.2, 3.59, 33.32], [7.59, 2.79, 32.59], [5.2, 3.6, 30.26], [7.59, 2.8, 29.61], [5.2, 3.6, 27.55], [7.59, 2.8, 26.9], [5.18, 3.61, 24.7], [7.56, 2.8, 24.1], [5.05, 3.64, 22.02], [7.43, 2.81, 21.45], [6.79, 0.39, 35.99], [1.2, 7.58, 35.26], [6.79, 0.39, 33.32], [1.21, 7.58, 32.59], [6.79, 0.4, 30.26], [1.21, 7.59, 29.61], [6.79, 0.4, 27.55], [1.21, 7.59, 26.9], [6.81, 0.39, 24.7], [1.19, 7.55, 24.11], [6.93, 0.4, 22.03], [1.21, 7.44, 21.46], [2.0, 1.99, 35.99], [4.4, 1.19, 35.26], [2.0, 1.99, 33.32], [4.4, 1.19, 32.59], [2.01, 2.0, 30.26], [4.4, 1.2, 29.61], [2.01, 2.0, 27.55], [4.4, 1.2, 26.9], [2.01, 2.0, 24.55], [4.44, 1.2, 24.1], [2.0, 2.01, 21.67], [4.57, 1.22, 21.45], [3.6, 6.78, 35.99], [5.99, 5.98, 35.26], [3.6, 6.78, 33.32], [5.99, 5.98, 32.59], [3.6, 6.79, 30.26], [6.0, 5.99, 29.61], [3.6, 6.79, 27.55], [6.0, 5.99, 26.9], [3.61, 6.8, 24.69], [6.0, 5.99, 24.0], [3.64, 6.95, 22.02], [6.0, 6.0, 21.0], [0.4, 5.18, 35.99], [2.8, 4.39, 35.26], [0.41, 5.18, 33.32], [2.8, 4.39, 32.59], [0.41, 5.19, 30.26], [2.8, 4.4, 29.61], [0.41, 5.19, 27.55], [2.8, 4.4, 26.9], [0.39, 5.17, 24.7], [2.8, 4.43, 24.1], [0.38, 5.07, 22.04], [2.8, 4.58, 21.44]], "largest_force_eV_per_A": 0.064}, "run_times": ["structure search with the learned potential PET-MAD and D3 (140 atoms): 109 s on 16 vCPUs (AMD EPYC).", "r²SCAN+rVV10 relaxation of a slab in our DFT code, 5 runs (60 to 140 atoms): 92 to 3,243 s each on 16 vCPUs (AMD EPYC, Intel Xeon).", "r²SCAN+rVV10 single point of a slab in our DFT code, 2 runs (140 atoms): 511 to 1,906 s each on 60 vCPUs (Intel Xeon).", "r²SCAN+rVV10 single point of a slab in our DFT code, 3 runs (60 to 80 atoms): 31 to 90 s each on 16 vCPUs (AMD EPYC, Intel Xeon).", "r²SCAN+rVV10 relaxation of a slab in our DFT code (140 atoms): 4,244 s on 16 vCPUs (AMD EPYC)."]}